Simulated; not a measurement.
{"step": "SiCl2N(CH3)2* → N(CH3)2* + SiCl2*", "face": "tetragonal WSi₂(112)", "about": "Part of a network of reactions for the thermal atomic layer deposition of WSi2 on itself. The slab was cut from the crystal at rev-vdW-DF2's lattice (a = 3.226, c = 7.858 Å), and is 8.4 Å thick, with its lowest 57% of atoms held and Si outermost. In rev-vdW-DF2 it had the lowest surface energy of 19 endings of 9 low-index faces that aren't polar, each in its smallest cell, at chemical potentials midway between those of the film's equilibria with its two neighbouring solids. In rev-vdW-DF2's tests of this slab with Cl, CO and an adatom, a finer k-mesh than the energies' moved an energy of adsorption by up to 0.005 eV (0.3%), a wider cell (where the site was the same) by 0.04 eV (2.4%), and more held layers by 0.09 eV (5.5%), where the percentages are of those energies' mean size. Its outer atoms shift off their symmetric places, in patterns that lie within 0.02 eV a cell of one another. The film is taken to be this form of the crystal, though it may grow in another, or be amorphous.", "method": "Plane-wave PAW DFT in our DFT code. rev-vdW-DF2 made the structures and vibrations, from starts that learned potentials proposed, and r²SCAN+rVV10, optB88-vdW and RPBE are single points on those structures. optB88-vdW is close kin to rev-vdW-DF2, so their agreement shows little, and RPBE has no dispersion, so it binds large fragments too weakly. A star marks what is adsorbed. Each fragment is alone in its cell on a clean face, where a film that grows is crowded and rough. Energies are electronic, with no zero-point energy unless they say so. The slab is W24Si60, with its lowest 48 atoms held, in a cell of 1.24 nm² by 25 Å, with a dipole correction. Its k-mesh is 2×2 shifted for structures and 3×3 for energies, which are extrapolated from a Gaussian smearing of 0.2 eV. Each energy had a search for lower electronic states. rev-vdW-DF2's also tested for a magnet, and the other methods have spin only where it found one. Wavenumbers are with the slab held still, so by the reduced mass the stretch of a bond to one of its atoms is too low, by up to about half where that atom is much the lighter. Reactants and products are each at their lowest found, and apart, from runs that aren't among those timed here. Atoms count as bonded within 1.22 times the sum of their covalent radii plus 0.1 Å, and hollows of different stacking aren't told apart.", "search": "The learned potential PET-MAD began 18 scans and 40 guesses with the bonds half made, and refined the lowest, which it also tried at 24 other places. Another learned potential climbed from 32 copies of the lowest tops. DFT tried 2 of the lowest paths, and a lower one may exist. Moves between sites and conformers are taken to be faster than the step. One calculator jumped between all these structures, which is the likely cause of any warning on its trajectory's energy.", "known_errors": ["Against 15 barriers of small molecules on Ru, Rh, Ir and NiAl, derived from measurements (three are those of functionals that match molecular beams, one of them RPBE), the mean absolute error was 0.41 eV (46% of the mean size) in rev-vdW-DF2, 0.50 (55%) in r²SCAN+rVV10, 0.35 (39%) in optB88-vdW and 0.16 (18%) in RPBE. On average rev-vdW-DF2 put the 7 from the gas 0.56 eV (77%) too low, the 5 splittings on the surface 0.29 eV (31%) too low and the 3 recombinations 0.28 eV (22%) too high. In rev-vdW-DF2, 29 differences between them of over 0.2 eV (0.87 on average) were 58% off, and 86% had the right sign. So rev-vdW-DF2 missed our pass mark (0.2 eV and 25%, with differences under 50% off and 85% right in sign). RPBE met it. Trends between faces are barely tested. No measured case had a halogen, a precursor or a large ligand, or was on Mo or a silicide.", "A random 162 steps were searched again on PET-MAD alone, about three times as hard and from another seed. In rev-vdW-DF2 its top was over 0.1 eV lower (about 14% of a typical barrier) in 24, and that much higher in 11. Only 10 of the lower ones were converged saddles that lead to the products, and those were at most 0.5 eV lower.", "As a test of the program alone, VASP made r²SCAN+rVV10 single points on the same structures for 1099 steps of smaller fragments without spin. Its barriers differed from our DFT code's by a mean 0.004 eV (0.6% of their mean size), and by at most 0.03."], "outcome": "The top is a saddle that was converged on DFT's forces, with a negative curvature along its mode. DFT relaxations from its two sides gave the structures before and after it. Those could stop at 0.05 eV/Å, so either may be a shelf and no true minimum.", "top_above_the_reactants_eV": {"rev-vdW-DF2": 0.3, "r²SCAN+rVV10": 0.41, "optB88-vdW": 0.28, "RPBE": 0.15, "range": "0.26 eV, 91% of their mean size (0.13 eV without RPBE)"}, "reaction_energy_eV": {"rev-vdW-DF2": 0.19, "r²SCAN+rVV10": 0.21, "optB88-vdW": 0.14, "RPBE": -0.22, "range": "0.43 eV, 226% of their mean size (0.07 eV without RPBE)", "signs": "differ, but only by RPBE's"}, "rates": {"about": "By transition-state theory, at kT/h over the highest in free energy of the top and the two sides, with no tunnelling, diffusion or count of equivalent paths. Where two fragments meet, a constant is per site, and is to be multiplied by both coverages. The adsorbate's atoms vibrate harmonically on a rigid slab, with imaginary modes and those under 50 cm⁻¹ raised to that, which understates the entropy of what is loosely bound.", "°C": [200, 300, 400], "forward": {"rev-vdW-DF2_zero_point_change_to_the_top_eV": -0.04, "rev-vdW-DF2_prefactor_over_the_top_at_300_°C_per_s": "8.2e+12", "log10_rate_constant_per_s": {"rev-vdW-DF2": [10.1, 10.6, 11.0], "r²SCAN+rVV10": [9.0, 9.7, 10.2], "optB88-vdW": [10.3, 10.8, 11.2], "RPBE": [11.7, 12.0, 12.1], "range": [2.7, 2.3, 1.9], "range_without_RPBE": [1.3, 1.1, 1.0]}}, "backward": {"rev-vdW-DF2_zero_point_change_to_the_top_eV": 0.01, "rev-vdW-DF2_prefactor_over_the_top_at_300_°C_per_s": "1.4e+11", "log10_rate_constant_per_s": {"rev-vdW-DF2": [9.8, 10.0, 10.2], "r²SCAN+rVV10": [9.0, 9.3, 9.6], "optB88-vdW": [9.5, 9.8, 10.0], "RPBE": [7.1, 7.8, 8.3], "range": [2.7, 2.2, 1.9], "range_without_RPBE": [0.8, 0.7, 0.6]}}}, "in_rev-vdW-DF2": {"apart": {"SiCl2N(CH3)2*": "N to 1 Si; Si to 1 Si and 1 W", "N(CH3)2*": "N to 1 Si", "SiCl2*": "Si to 1 Si and 1 W"}, "along_the_path": {"before": {"eV_against_the_top_on_the_structures_mesh": -0.27, "parting_N5–Si10_Å": 1.92, "bonded": "N to 1 Si; Si to 1 Si and 1 W"}, "top": {"eV_against_the_top_on_the_structures_mesh": 0.0, "parting_N5–Si10_Å": 2.56, "bonded": "N to 1 Si; Si to 1 Si and 1 W"}, "after": {"eV_against_the_top_on_the_structures_mesh": -0.03, "parting_N5–Si10_Å": 3.08, "bonded": "N to 1 Si; Si to 1 Si and 1 W"}}, "at_the_top": {"bonds_to_the_slab_Å": {"N5–Si(s)": [1.81], "Si10–Si(s)": [2.42], "Si10–W(s)": [2.56]}, "own_bonds_Å": {"C1–N5": 1.47, "N5–C6": 1.47, "Si10–Cl11": 2.11, "Si10–Cl12": 2.12}, "bader_charge_e": -0.73, "bader_charges_e": {"C1": 0.31, "N5": -1.38, "C6": 0.31, "Si10": 1.41, "Cl11": -0.74, "Cl12": -0.73}, "work_function_eV": {"clean": 4.63, "with_it": 4.62}, "d_band_centre_of_the_bonded_atoms_when_clean_eV": -0.31, "largest_move_of_a_slab_atom_Å": 0.29, "wavenumbers_cm-1": "60i 44 69 102 122 127 149 188 199 216 243 260 279 319 372 464 481 537 904 1023 1065 1109 1123 1211 1382 1408 1417 1430 1433 1448 2881 2884 2972 2974 3017 3023", "structure_Å": "C1 0.00 0.00 2.51; H2 -0.26 0.95 2.02; H3 0.21 0.21 3.57; H4 -0.86 -0.69 2.45; N5 1.20 -0.59 1.89; C6 1.60 -1.79 2.64; H7 1.78 -1.52 3.69; H8 2.53 -2.21 2.23; H9 0.81 -2.57 2.60; Si10 2.98 1.19 1.40; Cl11 2.00 2.49 2.73; Cl12 4.25 0.02 2.62; Si(s) 1.17 -0.74 0.09; W(s) 2.60 0.97 -1.13; Si(s) 4.63 2.49 0.19"}}, "run_times": ["a search for a fragment's poses with the learned potential PET-MAD (96 atoms): 710 s on 16 vCPUs (AMD EPYC).", "a search for a step's saddles with the learned potential PET-MAD (96 atoms): 1,263 s on 16 vCPUs (AMD EPYC).", "rev-vdW-DF2 search for a saddle and its ends in our DFT code, with the learned potential PET-MAD choosing the steps, 2 runs (96 atoms): 192 to 565 s each on 16 vCPUs (AMD EPYC, Intel Xeon).", "rev-vdW-DF2 relaxation of a slab in our DFT code (84 atoms): 26 s on 16 vCPUs (AMD EPYC).", "rev-vdW-DF2 single point on a slab in our DFT code, with a search for lower electronic states, 3 runs (84 to 96 atoms): 16 to 339 s each on 16 vCPUs (AMD EPYC).", "r²SCAN+rVV10 single point on a slab in our DFT code, with a search for lower electronic states, 2 runs (84 to 96 atoms): 82 to 137 s each on 16 vCPUs (AMD EPYC).", "optB88-vdW single point on a slab in our DFT code, with a search for lower electronic states, 2 runs (84 to 96 atoms): 29 to 182 s each on 16 vCPUs (AMD EPYC, Intel Xeon).", "RPBE single point on a slab in our DFT code, with a search for lower electronic states, 2 runs (84 to 96 atoms): 19 to 148 s each on 16 vCPUs (AMD EPYC, Intel Xeon).", "searches for saddles and their ends with a learned potential, and not DFT (96 atoms): 26 s on one shared H100.", "rev-vdW-DF2 force constants of an adsorbate by finite differences in our DFT code, 2 runs (96 atoms): 669 to 808 s each on 16 vCPUs (Intel Xeon)."]}